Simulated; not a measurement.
{"formula": "Tl2Ba(SeO3)2", "space_group": "R-3m", "property": "effective masses", "method": {"name": "r²SCAN+rVV10 without spin–orbit coupling or phonons, as the bare bands' conductivity masses, averaged over each edge's carriers at 300 K", "program": "The DFT code and BoltzTraP2 26.3.1", "known_error": "Without spin–orbit coupling, masses in compounds of Tl, Pb, Bi, Po or At can be far off, and in our tests on two lead chalcogenides were about four times the measured ones or more."}, "notes": ["A carrier's mass is the harmonic mean over directions.", "The distance to the next band is the least at one k-point, among the states within 0.1 eV of the edge.", "Spin–orbit coupling on its heavy atoms can change the masses markedly.", "Coordinates of k are in the reciprocal axes of the conventional cell.", "The remaining notes are on the crystal's structure and ground state.", "The gap in r²SCAN+rVV10 is typically 20 to 30% too narrow, by our tests.", "With spin–orbit coupling a gap in r²SCAN+rVV10 is usually too narrow, so it needn't be nearer the real one than the gap without."], "values": {"electron_mass_mₑ": 0.9, "electron_masses_by_direction_mₑ": {"in the ab plane": 0.75, "along c": 1.5}, "electron_density_of_states_mass_mₑ": 1.9, "effective_density_of_conduction_states_at_300_K_per_cm3": 6.7e+19, "conduction_bottom_at": "zone-boundary point k = (0.5, 0, 0.5)", "distance_to_the_next_conduction_band_eV": 0.44, "hole_mass_mₑ": 2.7, "hole_masses_by_direction_mₑ": {"in the ab plane": 2.7, "along c": 2.7}, "hole_density_of_states_mass_mₑ": 6.8, "effective_density_of_valence_states_at_300_K_per_cm3": 4.4e+20, "valence_top_at": "zone-boundary point k = (0, 0.5, 1)", "distance_to_the_next_valence_band_eV": 0.16}, "structure": {"cell": {"a": 6.491, "c": 24.381}, "sites": [["Tl", "6c", 0, 0, 0.2864], ["Ba", "3a", 0, 0, 0], ["Se", "6c", 0, 0, 0.4185], ["O", "18h", 0.134, 0.866, 0.6135]], "relaxed_in": "r²SCAN+rVV10", "starting_structure": "a calculated one from the Alexandria database"}, "ground_state": {"method": "r²SCAN+rVV10", "program": "dft", "energy_above_hull_meV_per_atom": 117, "magnetic_order": "none"}, "run_times": {"this_property": ["r²SCAN+rVV10 single point with band energies (11 atoms, 36 k-points, bands at 28 k-points): 18 s on 4 vCPUs (Intel Xeon).", "r²SCAN+rVV10 single point with band energies, 4 runs (11 atoms, 36 k-points): from 15 s to 20 s (both of those: bands at 320 k-points) on 16 vCPUs (Intel Xeon), summing to 74 s.", "BoltzTraP2, band interpolation and Boltzmann transport (11 atoms, 4 bands, 425 irreducible k-points): 4 s on 4 vCPUs (Intel Xeon).", "Together these used 21 vCPU-minutes."]}}